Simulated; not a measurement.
{"formula": "CePd2Ga", "space_group": "Pnma", "property": "a calculation that gave no result", "of": {"calculation": "a calculation under pressure"}, "method": {"name": "a calculation under pressure, for the crystal as relaxed in r²SCAN", "program": "The DFT code for the ground state"}, "notes": ["The remaining notes are on the crystal's structure and ground state.", "r²SCAN leaves the 4f electron of trivalent Ce at the Fermi level, which can make an insulator a metal. A partly filled 4f shell has several states in r²SCAN, and a calculation can end in one that is up to 0.1 eV per atom above the lowest.", "r²SCAN can give a metal moments that are too large, or that the real one lacks, and can choose the wrong order."], "caution": "The crystal's structure or ground state is in some doubt; see the notes after the results.", "structure": {"cell": {"a": 7.617, "b": 7.017, "c": 5.791}, "sites": [["Ce", "4c", 0.0365, 0.25, 0.1541], ["Pd", "8d", 0.1769, 0.052, 0.5863], ["Ga", "4c", 0.3802, 0.25, 0.8442]], "relaxed_in": "r²SCAN", "starting_structure": "a calculated one from the Materials Project"}, "ground_state": {"method": "r²SCAN", "program": "dft", "energy_above_hull_meV_per_atom": 0, "magnetic_order": "antiferromagnetic", "kind_of_order_is_decided_in_this_method": false}, "notes_on_the_results": {"notes": ["A strained cell's calculation didn't finish.", "The remaining notes are on the crystal's structure and ground state.", "Learned potentials relaxed some other structures of this formula and put them higher, and DFT didn't calculate them, so one may still be lower.", "The magnetic order is undecided, since the lowest states are too close to rank with confidence.", "In its magnetic order, a distortion shifts atoms by up to 0.01 Å, which is averaged out in the structure that is given."]}, "run_times": {"this_calculation": ["r²SCAN relaxation in a fixed cell, with its SCF unconverged, 6 runs (32 atoms, 180 k-points, spin-polarised): 28 to 54 min each on 16 vCPUs, summing to 3.8 h.", "r²SCAN relaxation in a fixed cell, out of memory, 2 runs (32 atoms, 180 k-points, spin-polarised): 6 s each on 32 vCPUs (Intel Xeon).", "r²SCAN relaxation in a fixed cell, 3 runs (32 atoms, 180 k-points, spin-polarised): from 2.3 h (6 steps) to 4.9 h (5 steps) on 32 vCPUs, summing to 10 h.", "Together these used 390 vCPU-hours."]}}